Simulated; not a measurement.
{"material": "amorphous Er₀.₆Si₀.₄O₁.₇ on Si", "family": "amorphous insulators on silicon, germanium and other cubic channels", "design": {"channel": "Si", "host": "Er", "guest": "Si", "share": 0.4, "nitrogen": 0}, "what": "one cell of amorphous Er₀.₆Si₀.₄O₁.₇", "formula": "Er24O68Si16", "method": "Quenched from the melt with the learned potential PET-MAD, which also gave the vibrations, and relaxed with its cell in r²SCAN (our DFT code). The gap with vibrations is from one snapshot, so its difference from the gap at rest is noisy. A gap is at Γ. It passes over one filled level for every 20 anions, and up to as many empty ones that are spread over fewer than ten atoms. The optical permittivity is from r²SCAN in VASP.", "check_against_measurements": {"summary": "This method failed its check, against internal photoemission from one group on 12 channels and photoemission from seven groups on silicon. Between channels, a change in the insulator's conduction edge over the channel's valence edge was 0.68 eV off (root mean square), where 0.5 was allowed and predicting no change gives 0.70. A change of insulator was 0.69 eV off for electrons, against 0.64, and 0.87 for holes, against 0.92. Without silica, both were about twice as far off as predicting no change. Against internal photoemission, the conduction edges of insulators other than silica lay 0.5 eV too low on silicon, on average, and 0.5 eV too high on germanium. Barriers for holes were 0.7 eV too high on average, and Al₂O₃'s and HfO₂'s on silicon 0.9 to 2.3 eV too high. Nine of the alloy channels weren't compared, SiGe among them. The channel's gap, which the barrier for electrons subtracts, is unchecked, as are the density, the permittivity and the bonds.", "properties": {}}, "known_limit": "Where our DFT code holds a lanthanide's 4f shell in the core, it uses pslibrary's PAW files with an added f projector. That projector was set by agreement with VASP, so a repeat in VASP isn't wholly independent.", "caveats": ["The learned potential treated Er as Y. DFT has Er with its 4f shell in the core, so the edges leave out any 4f levels.", "By our own rule, a cell is partly crystallised if its cations' strongest Bragg peak is over half a perfect crystal's. Glassy ones have 0.15 to 0.4 of it, and some lie between.", "The hybrid's gaps of these glasses can miss those of real films by about 2 eV either way. Silica's is 9.9 eV against a measured 8.9 (Afanas'ev and Stesmans, 2000)."], "quench_ps": 13.8, "partly_crystallised": false, "density_g_cm3": 6.357, "optical_permittivity_zz": 3.123, "gap_ev": {"r2scan": 4.831, "hse06": 5.871, "dielectric_dependent_pbe0": 7.278, "dielectric_dependent_pbe0_with_vibrations": 7.119}, "cations": {"Er": {"anions_around": 6.625, "median_bond_angstrom": 2.274}, "Si": {"anions_around": 4.0, "median_bond_angstrom": 1.624}}, "largest_force_left_ev_angstrom": 0.035, "structure_from_learned_potential": {"lattice_angstrom": [[11.44, 0.0, 0.0], [0.0, 11.44, 0.0], [0.0, 0.0, 11.44]], "sites_fractional": [["Si", 0.5959, 0.5826, 0.2387], ["O", 0.8927, 0.2289, 0.9975], ["O", 0.9022, 0.1149, 0.4305], ["Si", 0.0717, 0.8094, 0.5266], ["Er", 0.4134, 0.3845, 0.9502], ["Si", 0.2916, 0.7841, 0.9003], ["O", 0.3066, 0.1012, 0.2627], ["Er", 0.5733, 0.0143, 0.0691], ["Er", 0.0627, 0.0805, 0.3234], ["O", 0.163, 0.1166, 0.4759], ["Er", 0.3147, 0.2868, 0.208], ["O", 0.0404, 0.887, 0.4119], ["O", 0.3328, 0.5491, 0.0697], ["Er", 0.4995, 0.8036, 0.3636], ["Er", 0.1459, 0.7775, 0.2842], ["Er", 0.4454, 0.0704, 0.4007], ["Si", 0.7575, 0.9099, 0.915], ["O", 0.4675, 0.2592, 0.3541], ["Er", 0.5549, 0.5678, 0.5032], ["O", 0.6448, 0.6687, 0.339], ["O", 0.4172, 0.7472, 0.9626], ["O", 0.503, 0.8129, 0.7259], ["O", 0.0235, 0.4234, 0.3288], ["Si", 0.2936, 0.9779, 0.1917], ["O", 0.993, 0.424, 0.5556], ["O", 0.7592, 0.5718, 0.5573], ["Er", 0.7998, 0.2367, 0.8254], ["O", 0.6258, 0.7955, 0.512], ["O", 0.328, 0.8691, 0.2779], ["O", 0.786, 0.6097, 0.7904], ["O", 0.0533, 0.626, 0.8737], ["O", 0.6237, 0.0942, 0.4668], ["O", 0.7458, 0.3869, 0.6969], ["O", 0.155, 0.7063, 0.4778], ["Si", 0.7256, 0.5268, 0.6922], ["O", 0.1168, 0.0935, 0.9505], ["O", 0.0509, 0.9058, 0.8132], ["O", 0.7049, 0.5233, 0.1723], ["O", 0.5875, 0.5651, 0.6987], ["Er", 0.6274, 0.3347, 0.233], ["O", 0.8951, 0.6341, 0.3514], ["O", 0.9613, 0.7621, 0.6006], ["O", 0.3986, 0.2419, 0.8154], ["Si", 0.0145, 0.349, 0.212], ["Er", 0.7463, 0.0272, 0.3311], ["O", 0.811, 0.1626, 0.6437], ["O", 0.7422, 0.8545, 0.7829], ["Si", 0.4434, 0.6295, 0.0426], ["O", 0.7128, 0.3489, 0.4066], ["Er", 0.3485, 0.7955, 0.6256], ["O", 0.5011, 0.0694, 0.9057], ["O", 0.0411, 0.4242, 0.0944], ["Er", 0.6539, 0.258, 0.5627], ["O", 0.14, 0.5115, 0.6862], ["O", 0.4318, 0.9273, 0.518], ["Si", 0.104, 0.9794, 0.7062], ["O", 0.2978, 0.9007, 0.825], ["O", 0.1088, 0.2431, 0.2152], ["O", 0.1505, 0.9589, 0.1839], ["O", 0.4796, 0.3163, 0.1155], ["O", 0.576, 0.1332, 0.6979], ["O", 0.1837, 0.5968, 0.2601], ["Er", 0.1576, 0.5182, 0.4281], ["O", 0.6509, 0.8529, 0.994], ["O", 0.2901, 0.3841, 0.4048], ["O", 0.2092, 0.4623, 0.8994], ["O", 0.9982, 0.3341, 0.7849], ["O", 0.4918, 0.387, 0.5463], ["Er", 0.0461, 0.9279, 0.0165], ["Er", 0.1387, 0.5932, 0.0718], ["Er", 0.8604, 0.4619, 0.427], ["Si", 0.2197, 0.1738, 0.5878], ["O", 0.5285, 0.5564, 0.9569], ["O", 0.6168, 0.2741, 0.8801], ["Er", 0.5988, 0.7063, 0.8384], ["Si", 0.3997, 0.3205, 0.4653], ["O", 0.5209, 0.4866, 0.3077], ["Er", 0.9241, 0.7459, 0.7921], ["O", 0.0168, 0.741, 0.1424], ["Er", 0.8381, 0.7068, 0.1902], ["O", 0.9199, 0.0629, 0.1714], ["O", 0.2073, 0.0841, 0.7053], ["O", 0.1953, 0.7817, 0.0024], ["Er", 0.6128, 0.9433, 0.6293], ["Si", 0.528, 0.1809, 0.8213], ["O", 0.7524, 0.0495, 0.9233], ["Er", 0.3031, 0.0861, 0.9051], ["O", 0.407, 0.6776, 0.4845], ["O", 0.7955, 0.8532, 0.2942], ["O", 0.8, 0.9512, 0.5412], ["O", 0.2726, 0.2649, 0.0207], ["O", 0.8763, 0.8441, 0.9637], ["O", 0.5123, 0.673, 0.1617], ["O", 0.3559, 0.2034, 0.5439], ["Si", 0.8515, 0.1779, 0.1234], ["O", 0.1674, 0.2962, 0.6322], ["O", 0.5576, 0.9753, 0.2652], ["O", 0.1605, 0.8813, 0.6152], ["Er", 0.0908, 0.2862, 0.9576], ["Si", 0.0634, 0.3862, 0.6701], ["Er", 0.8038, 0.7615, 0.4688], ["O", 0.9962, 0.0387, 0.6376], ["O", 0.3662, 0.9904, 0.0725], ["O", 0.2661, 0.6748, 0.8001], ["Si", 0.879, 0.0675, 0.5637], ["O", 0.7115, 0.155, 0.159], ["O", 0.881, 0.2924, 0.2114], ["Si", 0.1671, 0.5666, 0.8141]]}, "structure_after_r2scan": {"lattice_angstrom": [[11.21, -0.356, 0.106], [-0.356, 11.28, 0.408], [0.106, 0.408, 11.495]], "sites_fractional": [["Si", 0.5939, 0.5939, 0.2343], ["O", 0.8988, 0.2365, 0.9944], ["O", 0.8951, 0.1022, 0.4326], ["Si", 0.0655, 0.8036, 0.5435], ["Er", 0.411, 0.383, 0.9439], ["Si", 0.298, 0.7925, 0.8953], ["O", 0.2943, 0.1019, 0.269], ["Er", 0.564, 0.0253, 0.0821], ["Er", 0.0556, 0.0797, 0.3281], ["O", 0.1441, 0.1355, 0.4782], ["Er", 0.3178, 0.2902, 0.2052], ["O", 0.0263, 0.887, 0.432], ["O", 0.3182, 0.5445, 0.0696], ["Er", 0.4829, 0.8005, 0.3597], ["Er", 0.1002, 0.7749, 0.2985], ["Er", 0.4368, 0.0653, 0.4001], ["Si", 0.7603, 0.9041, 0.933], ["O", 0.4778, 0.2557, 0.3418], ["Er", 0.5556, 0.5701, 0.4986], ["O", 0.6408, 0.6872, 0.3253], ["O", 0.4225, 0.7516, 0.9564], ["O", 0.4854, 0.787, 0.7138], ["O", 0.0309, 0.4452, 0.3162], ["Si", 0.2782, 0.9781, 0.2022], ["O", 0.0153, 0.4342, 0.5443], ["O", 0.7582, 0.5752, 0.5461], ["Er", 0.8216, 0.2245, 0.815], ["O", 0.6125, 0.7789, 0.5092], ["O", 0.309, 0.8693, 0.2939], ["O", 0.7809, 0.5941, 0.7812], ["O", 0.0527, 0.6099, 0.8837], ["O", 0.6179, 0.0871, 0.4672], ["O", 0.7581, 0.3782, 0.677], ["O", 0.1468, 0.7053, 0.4911], ["Si", 0.7266, 0.5143, 0.6808], ["O", 0.1168, 0.0929, 0.9494], ["O", 0.0524, 0.8925, 0.8201], ["O", 0.7082, 0.5512, 0.1654], ["O", 0.5834, 0.5403, 0.6909], ["Er", 0.6383, 0.3484, 0.2286], ["O", 0.9054, 0.6625, 0.3501], ["O", 0.9509, 0.7517, 0.6212], ["O", 0.4154, 0.2433, 0.8204], ["Si", 0.0195, 0.3593, 0.2121], ["Er", 0.7417, 0.0391, 0.3248], ["O", 0.8166, 0.1605, 0.6365], ["O", 0.7272, 0.8259, 0.8205], ["Si", 0.4356, 0.6291, 0.0406], ["O", 0.7316, 0.3523, 0.3968], ["Er", 0.3306, 0.7649, 0.6138], ["O", 0.5056, 0.0609, 0.9111], ["O", 0.0602, 0.4242, 0.0862], ["Er", 0.6637, 0.2515, 0.5551], ["O", 0.147, 0.5259, 0.6871], ["O", 0.4231, 0.9079, 0.511], ["Si", 0.1054, 0.9738, 0.7086], ["O", 0.3036, 0.918, 0.8253], ["O", 0.1067, 0.2507, 0.2291], ["O", 0.1322, 0.9558, 0.1902], ["O", 0.4864, 0.3313, 0.1115], ["O", 0.5718, 0.1234, 0.6946], ["O", 0.1936, 0.6248, 0.2652], ["Er", 0.1913, 0.5275, 0.4256], ["O", 0.6678, 0.8816, 0.0451], ["O", 0.304, 0.3841, 0.3878], ["O", 0.2243, 0.4485, 0.8837], ["O", 0.0113, 0.3276, 0.7765], ["O", 0.5071, 0.3783, 0.5331], ["Er", 0.0545, 0.9145, 0.0117], ["Er", 0.1341, 0.6066, 0.0884], ["Er", 0.8763, 0.4789, 0.4267], ["Si", 0.2171, 0.1839, 0.5821], ["O", 0.5219, 0.5574, 0.9592], ["O", 0.6448, 0.259, 0.8704], ["Er", 0.592, 0.6794, 0.8155], ["Si", 0.413, 0.3187, 0.4489], ["O", 0.531, 0.4851, 0.3127], ["Er", 0.9174, 0.7322, 0.8111], ["O", 0.0094, 0.7407, 0.1401], ["Er", 0.8218, 0.7371, 0.1867], ["O", 0.9063, 0.0823, 0.1908], ["O", 0.2032, 0.0909, 0.7023], ["O", 0.1984, 0.7831, 0.9994], ["Er", 0.5921, 0.9345, 0.6186], ["Si", 0.5412, 0.1742, 0.819], ["O", 0.79, 0.0411, 0.8945], ["Er", 0.306, 0.089, 0.9097], ["O", 0.384, 0.647, 0.4796], ["O", 0.8014, 0.8724, 0.3027], ["O", 0.7847, 0.9378, 0.566], ["O", 0.2761, 0.2582, 0.0251], ["O", 0.8748, 0.8289, 0.9825], ["O", 0.4999, 0.6721, 0.1585], ["O", 0.3577, 0.1968, 0.5311], ["Si", 0.8487, 0.1939, 0.1232], ["O", 0.1903, 0.3145, 0.6233], ["O", 0.5475, 0.9759, 0.2736], ["O", 0.1629, 0.8772, 0.6227], ["Er", 0.0971, 0.2866, 0.9565], ["Si", 0.0801, 0.3938, 0.6626], ["Er", 0.8023, 0.771, 0.4719], ["O", 0.9906, 0.0223, 0.643], ["O", 0.3569, 0.9961, 0.0833], ["O", 0.2652, 0.6833, 0.8034], ["Si", 0.8743, 0.0565, 0.5699], ["O", 0.7025, 0.1668, 0.1534], ["O", 0.8769, 0.3114, 0.2015], ["Si", 0.1689, 0.5632, 0.8197]]}, "run_times": ["r²SCAN and HSE06 on the channel's crystal in our DFT code (8 atoms): 26 s on 16 vCPUs (Intel Xeon).", "melt, quench and vibrations of the glass with PET-MAD, 6 runs (108 atoms): 852 to 1,133 s each on 4 vCPUs (Intel Xeon).", "r²SCAN relaxation of the glass in our DFT code, 6 runs (108 atoms): 168 to 344 s each on 16 vCPUs (AMD EPYC).", "levels of the glass in our DFT code, once with HSE06 and twice with dielectric-dependent PBE0, 6 runs (108 atoms): 267 to 700 s each on 16 vCPUs (AMD EPYC, Intel Xeon).", "melt and quench of the insulator on the channel with PET-MAD, 10 runs (220 atoms): 887 to 1,510 s each on 16 vCPUs (AMD EPYC, Intel Xeon).", "r²SCAN relaxation of the stack in our DFT code, 10 runs (220 atoms): 114 to 367 s each on 16 vCPUs (AMD EPYC, Intel Xeon)."]}